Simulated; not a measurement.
{"formula": "MnFe2Ni9", "space_group": "P4/mmm", "property": "plasma frequency and Fermi velocity", "method": {"name": "r²SCAN", "program": "The DFT code and BoltzTraP2 26.3.1", "known_error": "In our tests on 28 metals, its plasma frequencies missed the measured ones by 13% in the median and were mostly too high, most of all in the magnets Fe and FeSn, at 1.7 and 2.6 times the measured."}, "notes": ["BoltzTraP2 interpolated the bands from 2464 irreducible k-points. The sums over the Fermi surface are at 300 K, without spin–orbit coupling. The plasma frequency is Drude's, unscreened. All electrons are taken to have one mean free path λ, which isn't calculated. Correlations that make electrons heavier are left out.", "These are the figures of the magnetic order that is given, and can change much with that order.", "The remaining notes are on the crystal's structure and ground state.", "r²SCAN can give a metal moments that are too large, or that the real one lacks, and can choose the wrong order."], "caution": "Some of these results are doubtful; see the notes after them.", "structure": {"cell": {"a": 3.526, "c": 10.581}, "sites": [["Mn", "1a", 0, 0, 0], ["Fe", "2g", 0, 0, 0.3334], ["Ni", "1c", 0.5, 0.5, 0], ["Ni", "2e", 0, 0.5, 0.5], ["Ni", "2h", 0.5, 0.5, 0.3353], ["Ni", "4i", 0, 0.5, 0.1707]], "relaxed_in": "r²SCAN", "starting_structure": "a calculated one from the Alexandria database"}, "values": {"plasma_frequency_eV": 6.07, "rms_fermi_velocity_1e5_m_per_s": 5.81, "resistivity_times_mean_free_path_1e-16_ohm_m2": 9.86, "lowest_plasma_frequency_eV": 6.03, "highest_plasma_frequency_eV": 6.09, "resistivity_times_mean_free_path_along_best_axis_1e-16_ohm_m2": 9.62, "resistivity_times_mean_free_path_along_worst_axis_1e-16_ohm_m2": 10.4, "spin_polarisation_of_current_percent": 71}, "ground_state": {"method": "r²SCAN", "program": "dft", "energy_above_hull_meV_per_atom": 0, "magnetic_order": "ferromagnetic"}, "notes_on_the_results": {"notes": ["The plasma frequency is 6.09 eV in the ab plane and 6.03 along c, with a root mean square of 6.07.", "The resistivity times λ is 9.62 × 10⁻¹⁶ Ω m² in the ab plane and 10.4 along c, with a harmonic mean of 9.86.", "The mean plasma frequency is 5.61 eV for the majority spin and 2.33 eV for the minority spin, which add in squares. In these sums the two spins have 0.14 and 0.32 states per eV and atom, with root-mean-square velocities of 9.63 and 2.68 × 10⁵ m/s. With one relaxation time, the current's spin polarisation is 71%, in favour of the majority spin.", "A check of the slopes at some points suggests that the interpolation makes the plasma frequency about 3% too low."]}, "run_times": {"this_property": ["r²SCAN single point with band energies, 24 runs (12 atoms, 726 k-points, spin-polarised): from 42 s (bands at 160 k-points) to 2.3 min (bands at 308 k-points) on 16 vCPUs, summing to 33 min.", "BoltzTraP2, band interpolation and Boltzmann transport, 5 runs (12 atoms, 23 bands): from 39 s (72 irreducible k-points) to 90 s (2,464 irreducible k-points) on 4 vCPUs (AMD EPYC), summing to 4.7 min.", "Together these used 9.1 vCPU-hours."]}}